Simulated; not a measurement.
{"formula": "CeAl2", "space_group": "Fd-3m", "property": "relaxed structure and ground state", "method": {"name": "PBE", "program": "dft", "in_general": "The crystal is relaxed with density functional theory in a plane-wave PAW code, using PBE, a GGA functional, with spin. DFT starts from a learned potential's guess (PET-MAD or PET-OMat) where that lies near the starting structure, and from the starting structure too where the guess goes far. A few collinear magnetic orders are tried wherever a moment survives, and the relaxation keeps the starting symmetry unless such an order lowers it. All this is at 0 K, for perfectly ordered crystals, without zero-point energy, spin–orbit coupling, a Hubbard U or long-range dispersion forces."}, "notes": ["Ce's 4f electrons are in the valence. Functionals often place such levels poorly, and we haven't tested PBE on them."], "values": {"volume_Å3_per_atom": 21.01, "density_g_per_cm3": 5.11, "formation_energy_eV_per_atom": -0.458, "band_gap_eV": 0.0, "magnetic_order": "ferromagnetic", "net_spin_moment_μB_per_formula_unit": 0.9, "largest_atomic_spin_moment_μB": 0.74}, "structure": {"origin_choice": 2, "cell": {"a": 7.959}, "sites": [["Ce", "8a", 0.125, 0.125, 0.125], ["Al", "16d", 0.5, 0.5, 0.5]], "relaxed_in": "PBE", "starting_structure": "a measured one from the Crystallography Open Database", "before_relaxation": {"space_group": "Fd-3m", "origin_choice": 2, "cell": {"a": 8.05}, "sites": [["Ce", "8a", 0.125, 0.125, 0.125], ["Al", "16d", 0.5, 0.5, 0.5]]}}, "measured": ["Measured at an unlisted temperature: a = 8.050 Å (Lees and Coles, Journal of Magnetism and Magnetic Materials 116, 386, 1992; COD 1540243). The relaxed volume is 3.4% smaller."], "notes_on_the_results": {"notes": ["Relaxed CeAl₂: space group Fd-3m, 6 atoms in the primitive cell, 21.01 Å³ per atom, 5.11 g/cm³", "Neighbours: Ce has 12 Al at 3.30 Å and 4 Ce at 3.45 Å. Al has 6 Al at 2.81 Å and 6 Ce at 3.30 Å [icosahedron].", "Formation energy: −0.458 eV per atom, from fcc Ce (space group Fm-3m) and fcc Al (space group Fm-3m).", "Magnetism: ferromagnetic, with a net moment of 0.90 μB per formula unit (μ₀M = 0.166 T). The moments within atomic spheres, whose radii are about 0.4 of each atom's shortest bond and so grow with it, are Ce 0.74 μB.", "This is the lowest state found from seven collinear starts. On the structure relaxed from parallel spins, rougher runs with fewer k-points give the states these energies in meV per Ce, by the share of Ce–Ce pairs that are opposed: parallel, 0; 1/4 at 3.45 Å and 3/4 at 6.60 Å (0.6 μB on Ce), +14.1; 1/4 at 3.45 Å and 7/12 at 6.60 Å (0.6 μB on Ce), +14.2; half at 3.45 Å and half at 6.60 Å (0.5 μB on Ce), +16.1. With the full k-points, and relaxed only where that promised a gain, the best other state lies 14.5 meV per Ce higher. The list leaves out further states, from +18.6 up.", "Band gap (PBE): none, so it is a metal. The density of states at the Fermi level, averaged over about 0.1 eV, is 2.08 per eV per atom. Its spin polarisation is 61%, in favour of the majority spin."]}, "run_times": {"this_calculation": ["PBE single point, 12 runs: from 2 s (6 atoms, 7×7×7 k-mesh, light settings) to 66 s (12 atoms, 216 k-points, spin-polarised, light settings) on 4 vCPUs (Intel Xeon), summing to 5.0 min.", "PBE single point, 2 runs (spin-polarised): 33 s (24 atoms, 108 k-points, light settings) and 67 s (12 atoms, 512 k-points) on 16 vCPUs (Intel Xeon).", "PBE relaxation (6 atoms, 7×7×7 k-mesh, spin-polarised, 5 steps): 57 s on 4 vCPUs (Intel Xeon).", "PBE single point with band energies (6 atoms, 1,024 k-points, bands at 72 k-points, spin-polarised): 28 s on 4 vCPUs (Intel Xeon).", "Together these used 52 vCPU-minutes."]}}